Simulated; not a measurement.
{"formula": "Cu2ZnIn2S5", "space_group": "Cm", "property": "band gap under pressure", "method": {"name": "r²SCAN, from cells of slightly less and more volume with the shape and atoms relaxed, at 0 K", "program": "dft", "known_error": "In our tests of r²SCAN on nine mostly stiff crystals without moments, the gap's dE/d ln V was on average 1.0 eV from the measured one and its dE/dP 7 meV per GPa, though a soft crystal's error per GPa can be many times that."}, "notes": ["The remaining notes are on the crystal's structure and ground state.", "r²SCAN puts Cu's and Ag's filled d levels too high, so such a compound's gap is typically 0.6 to 1.1 eV too narrow, and can close."], "values": {"gap_slope_with_pressure_meV_per_GPa": 46.1, "gap_slope_with_log_volume_eV": -3.41, "least_direct_gap_slope_with_log_volume_eV": -3.39, "hydrostatic_bulk_modulus_GPa": 74.0}, "structure": {"cell": {"a": 20.263, "b": 3.91, "c": 5.477, "beta": 105.68}, "sites": [["Cu", "2a", 0, 0, 0], ["Cu", "2a", 0.1998, 0, 0.2017], ["Zn", "2a", 0.4062, 0, 0.4154], ["In", "2a", 0.5965, 0, 0.6031], ["In", "2a", 0.8025, 0, 0.8183], ["S", "2a", 0.1005, 0, 0.3269], ["S", "2a", 0.3004, 0, 0.5311], ["S", "2a", 0.4963, 0, 0.7749], ["S", "2a", 0.7001, 0, 0.98], ["S", "2a", 0.9073, 0, 0.1755]], "relaxed_in": "r²SCAN", "starting_structure": "a calculated one from the Materials Project"}, "ground_state": {"method": "r²SCAN", "program": "dft", "energy_above_hull_meV_per_atom": 12, "band_gap_eV": 0.32, "magnetic_order": "none"}, "notes_on_the_results": {"notes": ["With 1% less and more volume (steps of 0.01 in ln V), and the shape and atoms relaxed, the pressure changes by +0.76 and −0.72 GPa, which is a bulk modulus of 74.0 GPa. Each 1% of volume changes a by 0.33%, b by 0.32% and c by 0.35%, and the angles too.", "The r²SCAN gap changes by +34 meV when squeezed and by −34 meV when stretched, so dE/d ln V is −3.41 eV and dE/dP is 46.1 meV per GPa.", "The least direct gap changes by +34 meV when squeezed and by −34 meV when stretched, so its dE/d ln V is −3.39 eV and its dE/dP is 45.9 meV per GPa."]}, "run_times": {"this_property": ["r²SCAN relaxation in a fixed cell, 7 runs (10 atoms, 192 k-points): from 11 s (1 step) to 28 s (4 steps) on 16 vCPUs (AMD EPYC), summing to 2.4 min.", "r²SCAN single point with band energies, 3 runs (10 atoms, 120 k-points, bands at 44 k-points): 16 to 24 s each on 4 vCPUs (AMD EPYC), summing to 62 s.", "Together these used 42 vCPU-minutes."]}}